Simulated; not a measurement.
{"formula": "HfPdAl", "space_group": "P-62m", "property": "optical response and colour of a metal", "method": {"name": "r²SCAN", "program": "dft", "known_error": "In our tests on 21 metals, its reflectance near 633 nm missed the measured one by 4 percentage points in the median, but by 19 to 28 in copper, TiN and AuAl₂, and in an earlier test by 38 in VN."}, "notes": ["The spectrum is that of independent particles, without local fields or spin–orbit coupling. The free electrons' damping isn't calculated, but taken as 0.1 eV. The transitions between bands are smeared by 0.1 eV, and their lifetimes, which would smooth peaks and dips, are left out.", "A reflectance is a flat surface's at normal incidence, and the colour is that of its mirror reflection in daylight. They and ε are means over polarisations. The film is free-standing and has that mean ε, and the sunlight is AM1.5G. The sphere is far smaller than the wavelength, and a value for a range is a mean over photon energy.", "The lowest plasmon is taken as the first energy at which ε₁ rises through zero with an ε₂ under 2, or under 5 if that zero is sharp. The strongest peak of energy loss can lie far higher. Over 8 eV ε₁ often grazes zero, so the plasmon can be many eV wide, and another zero could have counted. Its energy hasn't been tested against measurement."], "caution": "Some of these results are doubtful; see the notes after them.", "structure": {"cell": {"a": 7.167, "c": 3.502}, "sites": [["Hf", "3f", 0.402, 0, 0], ["Pd", "1a", 0, 0, 0], ["Pd", "2d", "1/3", "2/3", 0.5], ["Al", "3g", 0.7414, 0, 0.5]], "relaxed_in": "r²SCAN", "starting_structure": "a calculated one from the Alexandria database"}, "values": {"unscreened_plasma_energy_of_free_electrons_eV": 2.94, "least_unscreened_plasma_energy_over_polarisations_eV": 0.99, "polarisation_of_plasmon_and_onset": "along c", "lowest_plasmon_eV": 16.31, "interband_onset_eV": null, "reflectance_percent": {"450 nm": 55, "550 nm": 59, "633 nm": 55, "650 nm": 56}, "permittivity_at_633_nm": {"ε1": 6.2, "ε2": 27}, "interband_ε2": {"0.5 eV": 9.0, "0.75 eV": 32, "1 eV": 35, "1.25 eV": 30, "1.5 eV": 29, "2 eV": 27, "3 eV": 13, "5 eV": 11}, "colour_CIELAB": {"L*": 80, "a*": -1, "b*": 3, "C*": 3}, "sunlight_absorbed_by_an_opaque_piece_percent": 43, "daylight_through_a_10_nm_film_percent": 17, "width_of_hyperbolic_range_eV": 0.33, "absorption_of_a_small_sphere_in_water_um2_per_um3": {"400 to 700 nm": 13, "700 to 1350 nm": 3.8}, "mean_interband_ε2_from_800_to_2500_nm": 29}, "ground_state": {"method": "r²SCAN", "program": "dft", "energy_above_hull_meV_per_atom": 0, "magnetic_order": "none"}, "notes_on_the_results": {"notes": ["The free electrons' plasma energy is 2.94 eV (1.0 across c and 4.9 along c). The plasmon is given for light polarised along c, where the crystal conducts best. That polarisation's ε₁ first rises through zero at 0.70 eV, but with an ε₂ of 18 that is too damped to count as a plasmon. The lowest zero that is sharp, or has little loss, is the plasmon at 16.31 eV.", "Up to 8 eV, the mean ε₂ of the transitions between bands has local peaks of 38 at 0.9 eV and 11 at 5.2 eV. For light polarised along c, the ε₂ of the transitions between bands is already over 1 at 0.3 eV, the lowest energy that is looked at, so no onset is given. A clear window, in which it stays under 1 just above the plasmon, is looked for only where the plasmon lies under 5 eV.", "The absorption of a small sphere of it in water has no strong, clear peak between 0.5 and 5 eV, but rises to 40 μm² per μm³ by 5 eV. The sphere's plasmon needs ε₁ near −3.5 and a small ε₂.", "From 0.3 eV, the lowest energy that is looked at, to 0.63 eV the crystal is hyperbolic: ε₁ is negative for one polarisation and positive for another, and in both larger in size than ε₂. The loss matters least at 0.43 eV, where ε is 47 + 9.0i across c and −89 + 32i along c. Its upper end is set by the negative ε₁, and just beyond it ε is −13 + 14i along c.", "Its free electrons move almost only along one direction. Such a metal often opens a gap by a Peierls distortion, which needs a larger cell or less symmetry than the relaxation allows."]}, "run_times": {"this_property": ["r²SCAN single point with independent-particle optics (9 atoms, 432 k-points, 149 bands, k·p interpolation between the k-points): 1.9 min on 4 vCPUs (AMD EPYC)."]}}